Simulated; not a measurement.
{"formula": "Na3TmSc2Se6", "space_group": "C2/m", "property": "effective masses", "method": {"name": "r²SCAN without spin–orbit coupling or phonons, as the bare bands' conductivity masses, averaged over each edge's carriers at 300 K", "program": "Our DFT code and BoltzTraP2 26.3.1", "known_error": "We have no test with 4f electrons in the core, and in our tests against HSE06 with spin–orbit coupling, r²SCAN's mean masses were 8% off for the electrons of 12 semiconductors and 13% off for the holes of nine, which were mostly too light."}, "notes": ["A carrier's mass is the harmonic mean over directions.", "The distance to the next band is the least at one k-point, among the states within 0.1 eV of the edge.", "Real 4f levels, which are left out, can lie within the gap, and then take the place of a band edge.", "Coordinates of k are in the reciprocal axes of the conventional cell.", "The remaining notes are on the crystal's structure and ground state.", "Tm is calculated as trivalent, with its 4f electrons held in the core, so their moment and levels are left out. Its PAW file is pslibrary's, regenerated with an added f projector that was set by agreement with VASP.", "Tm's empty 4f level may really lie below the conduction band, and narrow the gap.", "The gap in r²SCAN is typically 20 to 30% too narrow, by our tests."], "structure": {"cell": {"a": 6.886, "b": 11.929, "c": 7.264, "beta": 108.44}, "sites": [["Na", "2a", 0, 0, 0], ["Na", "4g", 0, 0.3349, 0], ["Tm", "2d", 0, 0.5, 0.5], ["Sc", "4h", 0, 0.1669, 0.5], ["Se", "4i", 0.2324, 0, 0.7224], ["Se", "8j", 0.2451, 0.3291, 0.7222]], "relaxed_in": "r²SCAN", "starting_structure": "a calculated one from the Alexandria database"}, "values": {"electron_mass_mₑ": 0.7, "electron_masses_by_direction_mₑ": {"along b": 0.57, "at 4° from a": 0.62, "at 4° from the normal to the ab plane": 1.1}, "electron_density_of_states_mass_mₑ": 1.7, "effective_density_of_conduction_states_at_300_K_per_cm3": 5.4e+19, "conduction_bottom_at": "zone-boundary point k = (0, 1, 0)", "distance_to_the_next_conduction_band_eV": 0.19, "hole_mass_mₑ": 0.64, "hole_masses_by_direction_mₑ": {"along b": 0.45, "along a": 0.45, "normal to the ab plane": 4.3}, "hole_density_of_states_mass_mₑ": 1.4, "effective_density_of_valence_states_at_300_K_per_cm3": 4.1e+19, "valence_top_at": "Γ", "distance_to_the_next_valence_band_eV": 0.0}, "ground_state": {"method": "r²SCAN", "program": "our DFT code", "energy_above_hull_meV_per_atom": 3, "magnetic_order_without_4f_moments": "none"}, "notes_on_the_results": {"notes": ["Two bands meet at the valence top, to within 5 meV."]}, "run_times": {"this_property": ["Our DFT code, r²SCAN single point with band energies, 6 runs (12 atoms, 36 k-points): from 6 s (bands at 64 k-points) to 20 s (bands at 298 k-points) on 16 vCPUs, summing to 65 s.", "BoltzTraP2, band interpolation and Boltzmann transport (12 atoms, 6 bands, 689 irreducible k-points): 28 s on 4 vCPUs (Intel Xeon).", "Together these used 19 vCPU-minutes."]}}